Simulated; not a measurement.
{"formula": "ZnV2O4", "space_group": "I4_1/a", "property": "core-level binding energy in X-ray photoemission", "of": {"line": "O 1s"}, "method": {"name": "HSE06 without the valence electrons' spin–orbit coupling, with a core electron taken out of one atom in a supercell of 56 atoms, and the valence electrons relaxed (ΔSCF)", "program": "dft", "known_error": "In our tests without moments, this calculation in HSE06 missed 25 measured lines of B to Ti by 0.45 eV on average, mostly on the low side."}, "notes": ["The spins were started in the crystal's antiferromagnetic order, but without its U.", "Counted from the valence band's top, an energy tells as much of that top as of the atom's charge, and a spectrum that is counted from the Fermi level would lie higher.", "The energies are the calculation's own, with no measured line to set their scale. In the supercell, the DFT code's search for a lower state of the electrons was off. Satellites, vibrations and surfaces are left out.", "The remaining notes are on the crystal's structure and ground state.", "In our tests on oxides, the gap in r²SCAN with a U missed measured ones by 0.5 eV on average, and was about as often too wide as too narrow.", "r²SCAN+U can choose the wrong magnetic order, or give one to a crystal that really has none.", "With a U, an order of the d orbitals can distort a crystal far more than it really does."], "structure": {"origin_choice": 2, "cell": {"a": 5.976, "c": 8.332}, "sites": [["Zn", "4a", 0, 0.25, 0.125], ["V", "8d", 0, 0, 0.5], ["O", "16f", 0.0077, 0.0194, 0.7397]], "relaxed_in": "r²SCAN+U (U = 1 eV on V)", "starting_structure": "a measured one from the Crystallography Open Database"}, "values": {"binding_energy_from_the_valence_band_top_eV": 528.35, "counted_from": "the valence band's top"}, "ground_state": {"method": "r²SCAN+U", "program": "dft", "energy_above_hull_meV_per_atom": 0, "magnetic_order": "antiferromagnetic"}, "notes_on_the_results": {"notes": ["The same calculation in plain r²SCAN gives 530.28 eV. Part of that difference is the core's own, and alike in all of the element's crystals.", "The hole leaves the supercell charged. The DFT code adds 0.42 eV for its periodic images, with the electrons' permittivity of 5.7 to 6.4 that it gives in PBEsol+U.", "The remaining notes are on the crystal's structure and ground state.", "The crystal's relaxation began in space group Fd-3m with 14 atoms in the primitive cell, and didn't keep that symmetry."]}, "run_times": {"this_property": ["HSE06 single point (28 atoms, 32 k-points, spin-polarised): 5.6 min on 16 vCPUs (AMD EPYC).", "PBEsol+U DFPT permittivity and Born charges with their ground state (28 atoms, 64 k-points, 64-point k-mesh for the field's response in a reduced basis, spin-polarised): 6.6 min on 16 vCPUs (AMD EPYC).", "pydefect, image-charge correction: 1 s on 4 vCPUs (Intel Xeon).", "HSE06 ΔSCF core-level binding energy from a ground state and a core-hole run (56 atoms, 16 k-points, spin-polarised): 2.3 h on 32 vCPUs (AMD EPYC).", "r²SCAN+U single point (28 atoms, 32 k-points, spin-polarised): 20 s on 4 vCPUs (AMD EPYC).", "r²SCAN single point (28 atoms, 32 k-points, spin-polarised): 43 s on 4 vCPUs (AMD EPYC).", "r²SCAN ΔSCF core-level binding energy from a ground state and a core-hole run (56 atoms, 16 k-points, spin-polarised): 3.2 min on 16 vCPUs (AMD EPYC).", "Together these used 79 vCPU-hours."]}}